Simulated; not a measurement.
{"property": "adsorption energy", "adsorbate": "H", "adsorbate_name": "hydrogen atom", "adsorbate_formula": "H", "surface": "bare β-Mo₂N(001)", "series": ["Adsorption of single atoms on bare β-Mo₂N(001), changing the element", "Adsorption of H on the bare (100) faces of cubic nitrides and carbides, changing the compound"], "definition": "The energy of the slab with one adsorbate, less those of the relaxed clean slab and the free adsorbate, so that a negative one means binding. It has no zero-point, thermal or spin–orbit term.", "method": "Plane-wave PAW DFT, with a dipole correction and Gaussian smearing of 0.2 eV, extrapolated to none. r²SCAN+rVV10 relaxed the slabs at a cutoff of 570 eV with a shifted 2×2 mesh, and their energies are single points with a Γ-centred 3×3 mesh. rev-vdW-DF2, vdW-DF2 and RPBE each relaxed the lowest structure and its references again, with no search of its own (so a looser form may be lower in it) and with the slab scaled to its own lattice, at 510 eV (570 for vdW-DF2). The free adsorbate is in a box, at Γ with 0.01 eV of smearing. The DFT code's cutoffs are the middle of a smooth edge, and its single points have its search for lower electronic states. The slab's runs have no spin, though r²SCAN+rVV10 would lower the clean one's free energy at this smearing by 0.04 eV by making it magnetic, which is probably an artefact.", "slab": "The slab was cut from the bulk crystal, with 4 atomic layers. The lowest 2 are held at the bulk's places. The best arrangements from annealing with the learned potential PET-MAD-S were at most 0.01 eV lower in DFT. Its cell has 64 Mo and 32 N, and one adsorbate on one side, which is 0.69 per nm².", "search": "The learned potential PET-MAD with D3 and another learned potential proposed poses from 128 starts and 8 further moves. DFT took a few steps in 8 trials, and went on to relax 3. The search didn't look for reactions with the surface or for sites beneath it, which may lie lower. Starts were put in contact, so a barrier may lie between the gas and a structure here.", "known_errors": "Against 5 measured energies of small molecules on RuO₂, IrO₂ and TiN, r²SCAN+rVV10 failed our check. It missed them by 0.47 eV on average (41% of their mean), mostly binding too strongly. The other methods' errors in the energies were 31% in rev-vdW-DF2, 17% in vdW-DF2 and 36% in RPBE. Against the RPA on its own structures, on Cu, Ru, Mo and TiN, r²SCAN+rVV10 bound molecules more strongly by 0.42 eV on average (44%, in 38 cases), and atoms and radicals by 0.45 eV (12%, in 17). rev-vdW-DF2 did so by 21% and 13%. In 70 random cases, two searches that were at least as thorough as this one differed by over 0.05 eV in five (by up to 1.2 eV, or about 50%), and in a sixth only one of them found a minimum with the molecule whole. So a lower structure is missed in a few per cent or more. In 25 cases, 1.3 to 2 times the area moved the energy by 0.02 eV on average (1%), and 0.19 at most. On ten metallic faces two more held layers moved CO's and O's energies by 0.06 eV on average (2%), and by 0.13 at most.", "notes": ["The energies here count from a higher, metastable form."], "adsorption_energy_eV": {"r²SCAN+rVV10": -2.82, "rev-vdW-DF2": -2.9, "vdW-DF2": -2.57, "RPBE": -2.59}, "agreement": "The 4 functionals agree on the sign. They span 0.33 eV, or 12% of r²SCAN+rVV10's value.", "the_same_from_half_of_H2_eV": {"r²SCAN+rVV10": -0.49, "rev-vdW-DF2": -0.47, "vdW-DF2": -0.12, "RPBE": -0.3}, "in_r²SCAN+rVV10": {"geometry": {"about": "A bond here is a distance within 0.4 Å of the sum of two covalent radii, or 0.3 Å with H.", "binding": "It is bonded to 3 Mo of the surface, in a hollow with an atom of the next layer beneath it.", "bonds_to_the_surface": {"adsorbate H to surface Mo (which had 3 N among its neighbours)": {"ang": [2.1, 2.1, 2.12], "bond_index_ICOBI": [0.14, 0.14, 0.17]}}, "height_of_its_lowest_H_over_the_outermost_Mo_and_N_ang": 0.17, "largest_move_in_the_slab_but_for_H_ang": {"Mo": 0.05}, "shortest_distance_to_its_periodic_images_ang": 12.01}, "parts_of_the_energy_eV": {"straining_the_slab": 0.05, "joining_the_two_in_those_shapes": -2.87}, "rVV10's_term_within_the_whole_eV": -0.05, "bader_charges_e": {"net_on_the_adsorbate's_atoms": -0.47, "at_its_closest_bonds_before_and_after": {"surface Mo (which had 3 N among its neighbours)": [0.94, 0.99]}}, "work_function_clean_and_covered_eV": [3.79, 3.79], "d_band_centre_of_the_clean_site_from_the_fermi_level_eV": {"Mo": -0.35}, "moments_muB": {"free_adsorbate": 1.0, "clean_slab": 0.0, "slab_with_the_adsorbate": 0.0, "of_which_on_the_adsorbate_by_hirshfeld": 0.0}, "vibrations": {"about": "Harmonic and unscaled. The slab is fixed. Modes against the surface are rough, and those under 100 cm⁻¹ aren't listed.", "adsorbed_per_cm": [813, 710, 670], "change_of_zero_point_energy_on_adsorption_eV": 0.14}, "other_relaxed_structures": [{"binding": "It is bonded to 1 Mo of the surface.", "closest_bonds": ["adsorbate H to surface Mo (which had 2 N among its neighbours), 1.73 Å"], "energy_from_the_same_zero_eV": -2.7}], "structure": {"about": "In Å, from the slab's nearest atom, with z along the outward normal.", "cell_ang": [[12.014, 0.0, 0.0], [0.0, 12.014, 0.0], [0.0, 0.0, 23.0]], "adsorbate": ["H -1.47 1.47 0.31"], "nearest_atoms_of_the_slab": ["Mo 0.00 0.00 0.00", "Mo -2.94 2.94 0.00", "Mo -1.47 1.47 -1.80", "Mo -2.96 -0.03 -0.07", "Mo 0.03 2.97 -0.07", "N -4.50 1.46 0.28", "N -1.47 -1.56 0.28", "N 1.56 1.47 0.28", "N -1.46 4.50 0.28", "N 0.04 -0.04 -1.99", "N -2.97 2.98 -1.99", "Mo -4.47 1.47 -1.88", "Mo -1.46 -1.53 -1.88", "Mo 1.54 1.46 -1.88", "Mo -1.47 4.47 -1.88"]}}, "as_the_other_functionals_relaxed_it": {"rev-vdW-DF2": {"lattice_longer_by_percent": 0.3, "bond_from_its_H_to_Mo_ang": 2.12}, "vdW-DF2": {"lattice_longer_by_percent": 2.9, "binding": "It is bonded to 1 Mo of the surface.", "bond_from_its_H_to_Mo_ang": 2.13}, "RPBE": {"lattice_longer_by_percent": 1.0, "bond_from_its_H_to_Mo_ang": 2.11}}, "orbital_levels_from_the_vacuum_eV": {"about": "An empty level within 1.2 eV of the vacuum is left out.", "r²SCAN+rVV10": {"free_adsorbate": {"highest_filled": -7.98}}}, "runs_below": "They are those on the slab with its adsorbate, and any that ran out of memory. The references' had like inputs, and are left out with their warnings. The first steps were stopped after six on purpose, which the DFT code can call a failure.", "run_times": ["relaxations with a learned potential, and not DFT (97 atoms): 5 s on one shared H100.", "search for poses with the learned potential PET-MAD-S 1.6.0 and D3 (97 atoms): 323 s on 16 vCPUs (Intel Xeon).", "r²SCAN+rVV10 first steps from several poses in the DFT code, 2 runs (97 atoms): 1,110 to 1,516 s each on 8 vCPUs (AMD EPYC).", "r²SCAN+rVV10 relaxation (97 atoms): 182 s on 8 vCPUs (AMD EPYC).", "r²SCAN+rVV10 forces at displaced structures, for vibrations, in the DFT code (97 atoms): 546 s on 8 vCPUs (AMD EPYC).", "r²SCAN+rVV10 single point, 2 runs (97 atoms): 257 to 523 s each on 16 vCPUs (AMD EPYC, Intel Xeon).", "rev-vdW-DF2 relaxation (97 atoms): 154 s on 8 vCPUs (AMD EPYC).", "rev-vdW-DF2 single point (97 atoms): 90 s on 16 vCPUs (AMD EPYC).", "vdW-DF2 relaxation (97 atoms): 243 s on 8 vCPUs (AMD EPYC).", "vdW-DF2 single point (97 atoms): 100 s on 16 vCPUs (AMD EPYC).", "RPBE relaxation (97 atoms): 108 s on 8 vCPUs (AMD EPYC).", "RPBE single point (97 atoms): 86 s on 16 vCPUs (AMD EPYC)."]}